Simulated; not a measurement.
{"formula": "BaAlBO4", "space_group": "Cm", "property": "dielectric response", "method": {"name": "r²SCAN perturbation theory, at 0 K", "program": "dft", "known_error": "In our tests against measurements, in r²SCAN, electronic permittivities of main-group and closed-shell compounds were typically 4% too high (65 crystals), and static ones under 20 were 4% off (85, mostly measured at room temperature)."}, "notes": ["The indices and the reflectance, at normal incidence, hold well below the gap and above the vibrations, and the polarisability is by Clausius and Mossotti's relation. A single permittivity is a mean over directions, and the single index and the reflectance follow from the mean electronic permittivity. The principal indices are listed lowest first, and the birefringence is their spread.", "Tensors have x along a and y in the plane of a and b, and a Born tensor is that of the atom at its site's listed position, with a row for each direction of the field. An element's sites are numbered in the structure's order.", "The listed frequencies are harmonic, at Γ and transverse, with each degenerate set given once. Stability away from Γ wasn't calculated.", "The remaining notes are on the crystal's structure and ground state.", "The gap in r²SCAN is typically 20 to 30% too narrow, by our tests."], "caution": "Some of these results are doubtful; see the notes after them.", "values": {"static_permittivity": 9.63, "electronic_permittivity": 2.85, "ionic_permittivity": 6.78, "refractive_index": 1.69, "principal_refractive_indices": [1.673, 1.697, 1.698], "birefringence": 0.026, "reflectance_below_the_gap": 0.066, "electronic_polarisability_Å3_per_formula_unit": 8.65, "static_permittivity_tensor": [[8.05, 0, -0.06], [0, 13.1, 0], [-0.06, 0, 7.71]], "electronic_permittivity_tensor": [[2.84, 0, 0.04], [0, 2.88, 0], [0.04, 0, 2.84]], "born_charges_e": [{"site": "Ba", "mean": 2.63, "tensor": [[2.58, 0, 0.13], [0, 2.74, 0], [0.14, 0, 2.58]]}, {"site": "Al", "mean": 2.67, "tensor": [[2.7, 0, -0.04], [0, 2.66, 0], [0.08, 0, 2.66]]}, {"site": "B", "mean": 2.47, "tensor": [[2.45, 0, 0.03], [0, 2.49, 0], [0.03, 0, 2.47]]}, {"site": "O1", "mean": -1.93, "tensor": [[-2.61, 0, 0.41], [0, -1.77, 0], [0.32, 0, -1.42]]}, {"site": "O2", "mean": -1.93, "tensor": [[-1.79, 0, 0.06], [0, -1.29, 0], [0.03, 0, -2.71]]}, {"site": "O3", "mean": -1.96, "tensor": [[-1.66, 0.47, -0.29], [0.54, -2.42, 0.28], [-0.29, 0.31, -1.79]]}], "infrared_active_frequencies_cm-1": [58, 97, 133, 154, 180, 273, 422, 439, 478, 491, 508, 788, 794, 800, 910, 911, 916, 993], "permittivity_that_each_adds": [2.18, 0.01, 1.16, 1.01, 0.61, 0.01, 0.02, 0.12, 0.31, 0.27, 0.22, 0.01, 0.01, 0.01, 0.27, 0.28, 0.27, 0.0], "other_optical_frequencies_cm-1": [], "highest_polar_longitudinal_frequency_cm-1": 1058}, "structure": {"cell": {"a": 8.806, "b": 5.204, "c": 5.036, "beta": 124.73}, "sites": [["Ba", "2a", 0, 0, 0], ["Al", "2a", 0.4825, 0, 0.4853], ["B", "2a", 0.7306, 0, 0.2335], ["O", "2a", 0.5665, 0, 0.2445], ["O", "2a", 0.6664, 0, 0.8917], ["O", "4b", 0.3439, 0.2695, 0.3984]], "relaxed_in": "r²SCAN", "starting_structure": "a calculated one, made by putting other elements into a structure from the Materials Project or the Crystallography Open Database and relaxing it with the learned potential PET-OMat"}, "ground_state": {"method": "r²SCAN", "program": "dft", "energy_above_hull_meV_per_atom": 26, "magnetic_order": "none"}, "notes_on_the_results": {"notes": ["Of the 6.78 that the ions add to the mean permittivity, 2.18 comes from the vibration at 58 cm⁻¹ (kinetic energy 84% O and 12% Ba), 1.16 from that at 133 cm⁻¹ (42% Ba, 40% O and 13% Al) and 1.01 from that at 154 cm⁻¹ (42% O, 41% Ba and 12% Al). The polar vibrations' mean frequency, weighted by what each adds and taken over inverse squares, is 93 cm⁻¹.", "The lowest optical vibration's kinetic energy is 84% O and 12% Ba, and the highest one's 100% O.", "In this method a strain lowers the structure's energy, so it is mechanically unstable, and these values are for it undistorted."]}, "run_times": {"this_property": ["r²SCAN DFPT Γ-point phonons, permittivity and Born charges with their ground state (7 atoms, 105 k-points, further k-points of its own for the field's response): 9 s on 16 vCPUs (AMD EPYC)."]}}